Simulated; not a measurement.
{"formula": "YWO4Cl", "space_group": "C2/m", "property": "Bader charges", "method": {"name": "r²SCAN, with Bader's analysis of the density", "program": "our DFT code", "known_error": "In our tests on over 100 crystals, our DFT code's and VASP's mean charges of an element differed by 0.01 e in the median, and by about 0.3 e at most, in perchlorates, where our DFT code's match a calculation with all the electrons."}, "notes": ["Sites are numbered by element in the order of the structure's list, and are given only where an element's atoms differ by 0.05 e or more.", "A Bader charge is not an oxidation state: in a salt it's usually smaller, and in an alloy it also counts how the atoms share the space.", "Our own script averages the atoms' charges, and gives any maximum of the density on a bond between two like atoms of a non-metal or metalloid to those atoms.", "The values leave out spin–orbit coupling.", "The remaining notes are on the crystal's structure and ground state.", "In a wide-gap oxide of Ti, V, Nb, Ta, Mo or W, the gap in r²SCAN is typically 0 to 15% below the measured edge of absorption, by our tests."], "structure": {"cell": {"a": 10.268, "b": 7.257, "c": 6.866, "beta": 107.57}, "sites": [["Y", "4i", 0.2228, 0, 0.1154], ["W", "4i", 0.3633, 0, 0.7336], ["O", "4i", 0.297, 0, 0.4662], ["O", "4i", 0.4563, 0, 0.1945], ["O", "8j", 0.1999, 0.3093, 0.1555], ["Cl", "4i", 0.0106, 0, 0.7649]], "relaxed_in": "r²SCAN", "starting_structure": "a calculated one from the Materials Project"}, "values": {"mean_charges_e": {"Y": 2.32, "W": 3.0, "O": -1.14, "Cl": -0.76}, "charges_of_unlike_sites_e": {"O1": -1.1, "O2": -1.13, "O3": -1.17}, "mean_basin_volumes_Å3": {"Y": 12.5, "W": 11.4, "O": 16.3, "Cl": 31.1}}, "ground_state": {"method": "r²SCAN", "program": "our DFT code", "energy_above_hull_meV_per_atom": 0, "magnetic_order": "none"}, "run_times": {"this_property": ["Our DFT code, r²SCAN single point with Bader charges (14 atoms, 180 k-points): 11 s on 16 vCPUs (Intel Xeon)."]}}